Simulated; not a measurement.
{"formula": "LaCuOSe", "space_group": "P4/nmm", "property": "pair of antisites", "of": {"defect": "Cu and La on each other's sites", "charge": 0}, "method": {"name": "r²SCAN supercell, relaxed in a fixed cell", "program": "dft", "known_error": "It wasn't checked against measurement; in our tests larger cells changed it by up to 0.52 eV, and may change it by more where the two atoms aren't neighbours or leave their sites."}, "notes": ["Two nearby atoms of unlike elements, from among Cu and La, were exchanged in a supercell of 64 atoms that repeats every 11.5 Å, and all atoms were relaxed in the fixed cell.", "Only the neutral defect was calculated, though in a crystal with a gap a charged one may cost less.", "The remaining notes are on the crystal's structure and ground state.", "r²SCAN puts Cu's and Ag's filled d levels too high, so such a compound's gap is typically 0.6 to 1.1 eV too narrow, and can close."], "values": {"energy_to_exchange_two_nearby_atoms_eV": 6.31}, "structure": {"origin_choice": 2, "cell": {"a": 4.057, "c": 8.815}, "sites": [["La", "2c", 0.25, 0.25, 0.3596], ["Cu", "2a", 0.75, 0.25, 0], ["O", "2b", 0.75, 0.25, 0.5], ["Se", "2c", 0.25, 0.25, 0.8331]], "relaxed_in": "r²SCAN", "starting_structure": "a measured one from the Crystallography Open Database"}, "ground_state": {"method": "r²SCAN", "program": "dft", "energy_above_hull_meV_per_atom": 0, "magnetic_order": "none"}, "notes_on_the_results": {"notes": ["The cheapest pair that stays exchanged is Cu–La (5.53 Å), whose exchange takes 6.31 eV.", "The mean distance to the atoms that were nearest to each site goes from 2.51 to 2.81 Å with La on Cu's site (4 Se, which end at 2.71 to 2.91 Å) and from 2.38 to 2.16 Å with Cu on La's site (4 O, which end at 1.99 to 2.33 Å). The distances that shorten by 0.4 Å or more, to under 3.6 Å, are 4 Cu–La from 3.79 to 3.29 Å, 1 Cu–Cu from 4.06 to 2.60 Å, 1 Cu–Cu from 3.76 to 2.64 Å, 2 Cu–La from 4.06 to 3.57 Å, 1 Cu–Se from 4.17 to 3.41 Å, 2 Cu–Se from 4.77 to 3.49 Å and 1 more, which may include new bonds. In all, 2 Cu, 1 La and 1 Se move by 0.6 to 1.9 Å.", "The crystal's gap in r²SCAN is 1.84 eV, and the swap leaves 2.0 electrons in it, about 0.4 eV above the valence band, and 2.0 empty states in it, about 1.3 eV above the valence band. Further empty levels lie down to about 0.2 eV under the conduction band.", "One Cu lies 6.0 Å away, about as far as the supercell reaches, yet its bond to one Cu, which is 5.7 Å from the defect, goes from 2.87 to 3.05 Å. So the distortion may be that of the defect and its copies together, and a lone one's may differ. A learned potential (PET-OMat) gave DFT its first guesses, and found no other low minimum by pushing the atoms around this pair, leaving aside any in which it goes back. Also relaxed: Cu–La (6.00 Å), 0.31 eV higher. Cu–La (3.76 Å) doesn't count, since on relaxing one of the two atoms goes back to its own site. But the exchange of Cu–La (3.76 Å) then leaves another defect, with an atom of Cu 3.8 Å from the nearest Cu site. That takes only about 2.2 eV, on the relaxation's k-points and with no further check, so the crystal may disorder more easily than its swap suggests."]}, "run_times": {"this_property": ["The learned potential PET-OMat, relaxations of a supercell with an antisite pair, 2 runs (64 atoms): 36 s (1 defect position) and 54 s (2 defect positions) on 16 vCPUs (AMD EPYC).", "r²SCAN relaxation in a fixed cell, 4 runs (64 atoms, 2×2×2 k-mesh): from 44 s (6 steps) to 2.1 min (12 steps) on 16 vCPUs (AMD EPYC), summing to 5.5 min.", "r²SCAN single point, 7 runs (64 atoms): from 39 s to 93 s (both of those: 2×2×2 k-mesh, spin-polarised) on 16 vCPUs (AMD EPYC), summing to 7.0 min.", "r²SCAN single point (8 atoms, 128 k-points): 7 s on 4 vCPUs (AMD EPYC).", "r²SCAN single point (8 atoms, 64 k-points): 8 s on 4 vCPUs (AMD EPYC).", "Together these used 3.8 vCPU-hours.", "Its runs, timed or not, include those on the perfect crystal."]}}